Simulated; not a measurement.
{"formula": "C16H13ClO2", "space_group": "P1", "property": "Bader charges", "method": {"name": "r²SCAN+rVV10, with Bader's analysis of the density", "program": "our DFT code", "known_error": "In our tests on over 100 crystals, our DFT code's and VASP's mean charges of an element differed by 0.01 e in the median, and by about 0.3 e at most, in perchlorates, where our DFT code's match a calculation with all the electrons."}, "notes": ["Sites are numbered by element in the order of the structure's list, and are given only where an element's atoms differ by 0.05 e or more.", "A Bader charge is not an oxidation state: in a salt it's usually smaller, and in an alloy it also counts how the atoms share the space.", "Our own script averages the atoms' charges, and gives any maximum of the density on a bond between two like atoms of a non-metal or metalloid to those atoms.", "The remaining notes are on the crystal's structure and ground state.", "In a crystal of molecules, the gap in r²SCAN+rVV10 was typically 35 to 45% narrower than by G₀W₀ in our tests."], "structure": {"cell": {"a": 6.402, "b": 9.369, "c": 11.992, "alpha": 68.28, "beta": 76.45, "gamma": 72.58}, "sites": [["C", "1a", 0, 0, 0], ["C", "1a", -0.0285, 0.8379, 0.5894], ["C", "1a", -0.0023, 0.8727, 0.4644], ["C", "1a", 0.0714, 0.5034, 0.3415], ["C", "1a", 0.1276, 0.8574, 0.6427], ["C", "1a", 0.159, 0.7342, -0.0046], ["C", "1a", 0.1924, 0.0443, 0.9345], ["C", "1a", 0.1806, 0.9266, 0.3914], ["C", "1a", 0.2096, 0.9651, 0.2543], ["C", "1a", 0.2545, 0.3886, 0.2971], ["C", "1a", 0.3111, 0.9113, 0.5702], ["C", "1a", 0.3376, 0.9451, 0.4453], ["C", "1a", 0.3517, 0.7766, 0.929], ["C", "1a", 0.3665, 0.9316, 0.9002], ["C", "1a", 0.4142, 0.8585, 0.2155], ["C", "1a", 0.4237, 0.4355, 0.2161], ["C", "1a", 0.4995, 0.3595, 0.9726], ["C", "1a", 0.4838, 0.3655, 0.5481], ["C", "1a", 0.4889, 0.5244, 0.5027], ["C", "1a", 0.5288, 0.4026, 0.8469], ["C", "1a", 0.5867, 0.9057, 0.1375], ["C", "1a", 0.6192, 0.3274, 0.1687], ["C", "1a", 0.6518, 0.3757, 0.0311], ["C", "1a", 0.6684, 0.2482, 0.5306], ["C", "1a", 0.6838, 0.5646, 0.4377], ["C", "1a", 0.7101, 0.4623, 0.7781], ["C", "1a", 0.7812, 0.7896, 0.1052], ["C", "1a", 0.8331, 0.4353, 0.9618], ["C", "1a", 0.8618, 0.4785, 0.8361], ["C", "1a", 0.8617, 0.2908, 0.4651], ["C", "1a", 0.8719, 0.4495, 0.4169], ["C", "1a", 0.9811, 0.8442, 0.0324], ["H", "1a", 0.0035, 0.1977, 0.4522], ["H", "1a", 0.0706, 0.9375, 0.2335], ["H", "1a", 0.1069, 0.8309, 0.7401], ["H", "1a", 0.1446, 0.6137, 0.0206], ["H", "1a", 0.0692, 0.1916, 0.2027], ["H", "1a", 0.2078, 0.1641, 0.9115], ["H", "1a", 0.2488, 0.2655, 0.3283], ["H", "1a", 0.3422, 0.6138, 0.5168], ["H", "1a", 0.3607, 0.31, 0.0266], ["H", "1a", 0.4325, 0.9272, 0.6116], ["H", "1a", 0.4178, 0.7336, 0.2567], ["H", "1a", 0.4114, 0.388, 0.802], ["H", "1a", 0.4287, 0.5594, 0.1827], ["H", "1a", 0.4806, 0.987, 0.3886], ["H", "1a", 0.4898, 0.6911, 0.901], ["H", "1a", 0.5801, 0.0307, 0.0958], ["H", "1a", 0.5963, 0.2064, 0.207], ["H", "1a", 0.6606, 0.1255, 0.567], ["H", "1a", 0.6921, 0.6874, 0.3997], ["H", "1a", 0.7335, 0.4948, 0.6801], ["H", "1a", 0.8148, 0.4347, 0.1945], ["H", "1a", 0.8661, 0.0894, 0.0258], ["H", "1a", 0.8289, 0.7955, 0.6456], ["H", "1a", 0.8785, 0.8549, 0.4228], ["H", "1a", 0.9523, 0.448, 0.0062], ["H", "1a", 1.0038, 0.5244, 0.7833], ["O", "1a", 0.0801, 0.6416, 0.3142], ["O", "1a", 0.2177, 0.1246, 0.1918], ["O", "1a", 0.7798, 0.6485, 0.1373], ["O", "1a", 0.8096, 0.3252, 0.2127], ["Cl", "1a", 0.24, 0.3127, 0.6273], ["Cl", "1a", 0.611, 0.9839, 0.8225]], "relaxed_in": "r²SCAN+rVV10", "starting_structure": "a measured one from the Crystallography Open Database"}, "values": {"mean_charges_e": {"C": 0.07, "H": 0.11, "O": -1.19, "Cl": -0.25}, "charges_of_unlike_sites_e": {"C1": -0.03, "C2": -0.05, "C3": -0.04, "C4": 1.01, "C5": -0.04, "C6": -0.02, "C7": 0.03, "C8": -0.03, "C9": 0.57, "C10": -0.05, "C11": -0.04, "C12": -0.06, "C13": 0.01, "C14": 0.03, "C15": -0.06, "C16": -0.06, "C17": -0.07, "C18": 0.02, "C19": 0.01, "C20": -0.04, "C21": -0.04, "C22": 0.54, "C23": -0.06, "C24": 0.03, "C25": -0.03, "C26": -0.05, "C27": 0.99, "C28": -0.04, "C29": -0.05, "C30": -0.01, "C31": -0.02, "C32": -0.01, "H1": 0.07, "H2": 0.06, "H3": 0.06, "H4": 0.08, "H5": 0.62, "H6": 0.08, "H7": 0.07, "H8": 0.09, "H9": 0.08, "H10": 0.05, "H11": 0.11, "H12": 0.05, "H13": 0.1, "H14": 0.04, "H15": 0.09, "H16": 0.07, "H17": 0.04, "H18": 0.07, "H19": 0.08, "H20": 0.06, "H21": 0.63, "H22": 0.07, "H23": 0.05, "H24": 0.06, "H25": 0.06, "H26": 0.05, "O1": -1.19, "O2": -1.19, "O3": -1.22, "O4": -1.16}, "mean_basin_volumes_Å3": {"C": 10.5, "H": 6.0, "O": 15.9, "Cl": 30.2}}, "ground_state": {"method": "r²SCAN+rVV10", "program": "our DFT code", "energy_above_hull_meV_per_atom": 220, "magnetic_order": "none"}, "notes_on_the_results": {"notes": ["The basins leave out 2% of the cell, where the density is under 0.001 electrons per bohr³.", "The remaining notes are on the crystal's structure and ground state.", "Its volume ends 8% smaller than in the measured structure from which it began. The calculation leaves out thermal and zero-point expansion."]}, "run_times": {"this_property": ["Our DFT code, r²SCAN+rVV10 single point with Bader charges (64 atoms, 72 k-points): 59 s on 16 vCPUs (Intel Xeon)."]}}